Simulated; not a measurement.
{"formula": "Cs3ZrF7", "space_group": "Cm", "property": "electric field gradients and quadrupole couplings", "method": {"name": "r²SCAN", "program": "dft", "known_error": "In our tests on 74 crystals, 83 quadrupole couplings of various elements lay typically 10% from the measured ones, and within 25% four times in five, though small ones can be far off."}, "notes": ["The gradients are for atoms at rest. Vzz is the tensor's principal value of largest size. A coupling is the size of eQVzz/h, for the isotope's tabulated quadrupole moment Q (Stone, IAEA, INDC(NDS)-0833, 2021). A site's number counts its element's sites in the structure's order.", "The remaining notes are on the crystal's structure and ground state.", "The gap of a halide in r²SCAN is typically 25 to 35% too narrow, by our tests."], "caution": "Some of these results are doubtful; see the notes after them.", "values": {"sites": {"Cs1": {"Vzz_1e21_V_per_m2": -5.66, "asymmetry": 0.86, "Vzz_axis": "along b", "isotope": "133Cs", "quadrupole_coupling_size_MHz": 0.47, "highest_NQR_line_MHz": 0.093}, "Cs2": {"Vzz_1e21_V_per_m2": -11.6, "asymmetry": 0.25, "Vzz_axis": "along a", "isotope": "133Cs", "quadrupole_coupling_size_MHz": 0.962, "highest_NQR_line_MHz": 0.205}, "Zr": {"Vzz_1e21_V_per_m2": 3.66, "asymmetry": 0.43, "isotope": "91Zr", "quadrupole_coupling_size_MHz": 15.6, "highest_NQR_line_MHz": 4.52}, "F1": {"Vzz_1e21_V_per_m2": 2.56, "asymmetry": 0.7}, "F2": {"Vzz_1e21_V_per_m2": 2.32, "asymmetry": 0.5}, "F3": {"Vzz_1e21_V_per_m2": -5.58, "asymmetry": 0.83}, "F4": {"Vzz_1e21_V_per_m2": -5.57, "asymmetry": 0.76}, "F5": {"Vzz_1e21_V_per_m2": -5.05, "asymmetry": 0.86}}}, "structure": {"cell": {"a": 9.739, "b": 9.192, "c": 7.174, "beta": 131.11}, "sites": [["Cs", "2a", 0, 0, 0], ["Cs", "4b", 0.0069, 0.2595, 0.5428], ["Zr", "2a", 0.54, 0, 0.0859], ["F", "2a", 0.3715, 0, 0.164], ["F", "2a", 0.7038, 0, 1.0018], ["F", "2a", 0.7894, 0, 0.4603], ["F", "4b", 0.1, 0.2862, 0.2191], ["F", "4b", 0.3664, 0.1358, 0.7836]], "relaxed_in": "r²SCAN", "starting_structure": "a calculated one from the Alexandria database"}, "ground_state": {"method": "r²SCAN", "program": "dft", "energy_above_hull_meV_per_atom": 7, "magnetic_order": "none"}, "notes_on_the_results": {"notes": ["Where the asymmetry is near 1, Vzz's sign and axis say little."]}, "run_times": {"this_property": ["r²SCAN single point with electric field gradients (11 atoms, 160 k-points): 26 s on 4 vCPUs (Intel Xeon)."]}}